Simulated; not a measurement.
{"formula": "Pd2ZrGa", "space_group": "Fm-3m", "property": "relaxed structure and ground state", "method": {"name": "PBE", "program": "VASP 6.6.1", "in_general": "The crystal is relaxed with density functional theory in VASP, a plane-wave PAW code, using PBE, a GGA functional, with spin. DFT starts from a learned potential's guess (PET-MAD or PET-OMat) where that lies near the starting structure, and from the starting structure too where the guess goes far. A few collinear magnetic orders are tried wherever a moment survives, and the relaxation keeps the starting symmetry unless such an order lowers it. All this is at 0 K, for perfectly ordered crystals, without zero-point energy, spin–orbit coupling, a Hubbard U or long-range dispersion forces. VASP gives the energies, forces and stresses, and our own optimiser moves the atoms and the cell, with the stress corrected for the finite cutoff."}, "structure": {"cell": {"a": 6.46}, "sites": [["Pd", "8c", 0.25, 0.25, 0.25], ["Zr", "4a", 0, 0, 0], ["Ga", "4b", 0.5, 0.5, 0.5]], "relaxed_in": "PBE", "starting_structure": "a calculated one from the Materials Cloud three-dimensional crystals database, as copied in the data set Massive Atomic Diversity", "before_relaxation": {"space_group": "Fm-3m", "cell": {"a": 6.366}, "sites": [["Pd", "8c", 0.25, 0.25, 0.25], ["Zr", "4a", 0, 0, 0], ["Ga", "4b", 0.5, 0.5, 0.5]]}}, "values": {"volume_Å3_per_atom": 16.85, "density_g_per_cm3": 9.21, "formation_energy_eV_per_atom": -0.724, "band_gap_eV": 0.0, "magnetic_order": "none"}, "notes_on_the_results": {"notes": ["Relaxed Pd₂ZrGa: space group Fm-3m, 4 atoms in the primitive cell, 16.85 Å³ per atom, 9.21 g/cm³", "Neighbours: Pd has 4 Zr at 2.80 Å, 4 Ga at 2.80 Å and 6 Pd at 3.23 Å. Zr has 8 Pd at 2.80 Å and 6 Ga at 3.23 Å. Ga has 8 Pd at 2.80 Å and 6 Zr at 3.23 Å.", "Formation energy: −0.724 eV per atom, from fcc Pd (space group Fm-3m, ferromagnetic in PBE, unlike the real metal), hcp Zr (space group P6_3/mmc) and α-Ga (space group Cmce).", "Magnetism: no moments. No lower state came from starting with parallel spins.", "Band gap (PBE): none, so it is a metal. The density of states at the Fermi level, averaged over about 0.1 eV, is 0.70 per eV per atom."]}, "run_times": {"this_calculation": ["VASP, PBE single point, 3 runs (4 atoms, light settings): from 16 s (4×4×4 k-mesh, spin-polarised) to 29 s (7×7×7 k-mesh, spin-polarised) on 16 vCPUs (AMD EPYC), summing to 61 s.", "The learned potential PET-OMat, finite-difference Hessian to precondition DFT's relaxation, 2 runs (4 atoms): 9 to 12 s each on 4 vCPUs (Intel Xeon).", "VASP, PBE relaxation, 2 runs (4 atoms, 2 steps): 37 s (7×7×7 k-mesh) and 62 s (12×12×12 k-mesh) on 16 vCPUs (AMD EPYC).", "VASP, PBE single point with band energies (4 atoms, 9×9×9 k-mesh, bands at 72 k-points): 38 s on 16 vCPUs (AMD EPYC).", "Together these used 54 vCPU-minutes."]}}